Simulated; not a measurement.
{"formula": "Pd2AuGa", "space_group": "P4/mmm", "property": "orbital make-up of the electronic states", "method": {"name": "r²SCAN, with Löwdin's projections of the states", "program": "our DFT code", "known_error": "In our tests on 61 crystals, our DFT code and VASP agreed within 0.05 eV on a centre and 1 point on a share nine times in ten, but another choice of orbitals often changes a share by 10 to 60% of itself, and typically moves a centre by 0.1 eV, or by 0.3 for an early metal's d and 0.7 for a metal's p."}, "notes": ["Our DFT code projects the states on free atoms' orbitals, made orthogonal by Löwdin's method, and our own script averages over energy, so counts and shares are approximate.", "A shell's centre is the mean energy of the middle 80% of its filled states, over all its element's atoms, and its marks are the means around their 10% and 90% points. Its count includes its share of the bonds, so a formally empty shell has one too.", "Energies are from the Fermi level, and states are counted down to −12 eV, or −17 for Ga 4s and Ga 4p. A shell may have gaps between its marks, so its centre is a mean and needn't be a level. Weight in a distant band can pull a mark far out, and the centre too.", "Densities of states are of both spins, and are converged to about 5%, except beside narrow peaks and in dips. Those at the Fermi level are averaged over about 0.1 eV, so beside a steep edge they take in its tail.", "The rest of the states lies in shells that aren't named, such as most elements' outer s, or in no orbital, as between the atoms. Most metals' empty p shells aren't projected on, so their neighbours' counts and shares take in part of that weight.", "These states are calculated without spin–orbit coupling, which would split Au 5d."], "structure": {"cell": {"a": 4.019, "c": 3.799}, "sites": [["Pd", "2e", 0, 0.5, 0.5], ["Au", "1a", 0, 0, 0], ["Ga", "1c", 0.5, 0.5, 0]], "relaxed_in": "r²SCAN", "starting_structure": "a calculated one from the Alexandria database"}, "values": {"filled_shells": {"Pd 4d": {"electrons_per_atom": 9.3, "centre_eV": -2.74, "lower_mark_eV": -5.3, "upper_mark_eV": -1.1}, "Au 5d": {"electrons_per_atom": 9.6, "centre_eV": -4.62, "lower_mark_eV": -5.9, "upper_mark_eV": -1.9}, "Ga 4s": {"electrons_per_atom": 1.3, "centre_eV": -6.29, "lower_mark_eV": -8.8, "upper_mark_eV": -0.7}, "Ga 4p": {"electrons_per_atom": 2.0, "centre_eV": -4.3, "lower_mark_eV": -6.8, "upper_mark_eV": -1.3}}, "states_at_the_fermi_level_per_eV_per_atom": 0.13, "mean_states_per_eV_per_atom_in_ranges_from_the_fermi_level": {"−1.5 to 0 eV": 0.76, "−0.3 to 0 eV": 0.18, "0 to 0.3 eV": 0.098, "0 to 1.5 eV": 0.28}, "shares_at_the_fermi_level_percent": {"Pd 4d": 30, "Ga 4p": 29, "Ga 4s": 19, "Au 5d": 5, "the rest": 17}, "states_at_the_fermi_level_per_eV_per_atom_of_its_element": {"Pd 4d": 0.076, "Au 5d": 0.026, "Ga 4s": 0.095, "Ga 4p": 0.15}}, "ground_state": {"method": "r²SCAN", "program": "our DFT code", "energy_above_hull_meV_per_atom": 50, "magnetic_order": "none"}, "notes_on_the_results": {"notes": ["Within 1.5 eV of the Fermi level the density of states, per eV and atom and averaged over about 0.1 eV, is highest (1.33) at the lower end of that range. Within 1.5 eV of the Fermi level it is lowest (0.095) at +0.10 eV."]}, "run_times": {"this_property": ["Our DFT code, r²SCAN single point with density of states (4 atoms, 9×9×9 k-mesh, 4,352-point k-mesh for the density of states): 14 s on 4 vCPUs (AMD EPYC)."]}}